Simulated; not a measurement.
{"formula": "Ag2GeS3", "space_group": "Cmc2_1", "property": "relaxed structure and ground state", "method": {"name": "MS2", "program": "VASP 6.6.1", "in_general": "The crystal is relaxed with density functional theory in VASP, a plane-wave PAW code, using MS2, a meta-GGA functional, with spin. DFT starts from a learned potential's guess (PET-MAD or PET-OMat) where that lies near the starting structure, and from the starting structure too where the guess goes far. A few collinear magnetic orders are tried wherever a moment survives, and the relaxation keeps the starting symmetry unless such an order lowers it. All this is at 0 K, for perfectly ordered crystals, without zero-point energy, spin–orbit coupling, a Hubbard U or long-range dispersion forces. VASP gives the energies, forces and stresses, and our own optimiser moves the atoms and the cell, with the stress corrected for the finite cutoff. In our tests, runs on one structure settled in states up to 0.17 eV per atom apart, and volumes were up to 8% too small."}, "structure": {"cell": {"a": 11.594, "b": 7.089, "c": 6.446}, "sites": [["Ag", "8b", 0.1448, 0.1378, 0], ["Ge", "4a", 0, 0.3419, 0.4628], ["S", "4a", 0, 0.3628, 0.825], ["S", "8b", 0.1601, 0.1992, 0.3842]], "relaxed_in": "MS2", "starting_structure": "a calculated one from the Materials Project", "before_relaxation": {"space_group": "Cmc2_1", "cell": {"a": 11.824, "b": 7.03, "c": 6.446}, "sites": [["Ag", "8b", 0.1554, 0.1498, 0], ["Ge", "4a", 0, 0.3392, 0.4721], ["S", "4a", 0, 0.3598, 0.8358], ["S", "8b", 0.1563, 0.1938, 0.3896]]}}, "values": {"volume_Å3_per_atom": 22.07, "density_g_per_cm3": 4.82, "formation_energy_eV_per_atom": -0.188, "band_gap_eV": 0.82, "least_direct_gap_eV": 1.06, "magnetic_order": "none"}, "notes_on_the_results": {"notes": ["Relaxed Ag₂GeS₃: space group Cmc2_1, 12 atoms in the primitive cell, 22.07 Å³ per atom, 4.82 g/cm³", "Neighbours: Ag has 4 S at 2.51 to 2.65 Å [AgS₄, with angles of 98 to 120°]. Ge has 4 S (2 at 2.17, 1 at 2.27 and 1 at 2.34 Å) [GeS₄ tetrahedron, angles 105 to 117°]. S1 has 2 Ge at 2.27 and 2.34 Å (117° apart) and 2 Ag at 2.58 Å. S2 has 1 Ge at 2.17 Å and 3 Ag (1 at 2.51, 1 at 2.52 and 1 at 2.65 Å). The shortest Ag–Ag distance is 3.36 Å, Ag–Ge 3.72 Å and Ge–Ge 3.93 Å.", "Formation energy: −0.188 eV per atom, from fcc Ag (space group Fm-3m), Ge (space group Fd-3m) and orthorhombic S₈ (space group Fddd).", "Magnetism: no moments survive from a start with parallel spins.", "Band gap (MS2): 0.82 eV, indirect, from the zone-boundary point k = (1, 0, 0) to Γ. The least direct gap is 1.06 eV, at Γ. Here k is in the reciprocal axes of the conventional cell."]}, "run_times": {"this_calculation": ["VASP, MS2 single point (12 atoms, 3×3×3 k-mesh, spin-polarised, light settings): 4.3 min on 4 vCPUs (Intel Xeon).", "VASP, MS2 single point, 2 runs (12 atoms): 3.2 min (96 k-points) and 6.7 min (128 k-points) on 16 vCPUs (AMD EPYC).", "The learned potential PET-OMat, finite-difference Hessian to precondition DFT's relaxation (12 atoms): 9 s on 4 vCPUs (Intel Xeon).", "VASP, MS2 relaxation (12 atoms, 36 k-points, 4 steps): 13 min on 16 vCPUs (AMD EPYC).", "VASP, MS2 single point with band energies (12 atoms, 96 k-points, bands at 103 k-points): 11 min on 16 vCPUs (AMD EPYC).", "Together these used 9.3 vCPU-hours."]}}